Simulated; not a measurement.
{"formula": "K2ZrS3", "space_group": "Cmcm", "property": "relaxed structure and formation energy", "method": {"name": "r²SCAN+rVV10", "program": "dft"}, "notes": ["A learned potential took the relaxation's first steps, and DFT finished it. No distortion of lower symmetry was looked for, except any that an order of spins or orbitals brings, so the crystal may be unstable against one.", "The hull is built from a list of measured and predicted phases of these elements, in the same method. Most of those were relaxed by a learned potential and then loosely by DFT, which in a few left the potential's cell as it was.", "In our tests the cohesive energies of 22 transition metals missed by 0.4 eV per atom on average, and a compound carries its elements' errors in proportion.", "A label such as S1 counts that element's sites, in the structure's order.", "The formation energy is relative to bcc K, ω-Zr (lower in r²SCAN+rVV10 than its usual form) and orthorhombic S₈.", "The gap in r²SCAN+rVV10 is typically 20 to 30% too narrow, by our tests."], "structure": {"cell": {"a": 11.901, "b": 8.382, "c": 6.831}, "sites": [["K", "8g", 0.1623, 0.1657, 0.25], ["Zr", "4c", 0, 0.5896, 0.25], ["S", "4c", 0, 0.8681, 0.25], ["S", "8e", 0.3557, 0, 0]], "relaxed_in": "r²SCAN+rVV10", "before_relaxation": {"source": "a calculated one from the Open Quantum Materials Database", "space_group": "Cmcm", "cell": {"a": 12.172, "b": 8.432, "c": 6.873}, "sites": [["K", "8g", 0.1628, 0.1628, 0.25], ["Zr", "4c", 0, 0.5891, 0.25], ["S", "4c", 0, 0.8678, 0.25], ["S", "8e", 0.3579, 0, 0]]}}, "values": {"formation_energy_eV_per_atom": -1.716, "energy_above_hull_meV_per_atom": 24, "cohesive_energy_eV_per_atom": 4.56, "band_gap_eV": 1.91, "gap_is_direct": true, "least_direct_gap_eV": 1.91, "density_g_per_cm3": 2.59, "volume_Å3_per_atom": 28.39, "magnetic_order": "none", "dimensions_of_bonding": 3, "is_polar": false, "nearest_neighbours_Å": {"Zr–S": 2.33, "K–S": 3.15}, "neighbours": {"K": "7 S (5 at 3.15 to 3.29 and 2 at 3.93 Å) and 1 K at 3.86 Å [1 more S at 4.36 Å]", "Zr": "5 S (1 at 2.33 and 4 at 2.54 Å) [ZrS₅ square pyramid]", "S1": "1 Zr at 2.33 Å and 6 K (2 at 3.15 and 4 at 3.93 Å)", "S2": "2 Zr at 2.54 Å (95° apart) and 4 K (2 at 3.18 and 2 at 3.29 Å)"}, "shortest_distances_of_other_pairs_Å": {"Zr–Zr": 3.73}, "lowest_mixture_of_other_formulas": [{"formula": "K4ZrS4", "space_group": "P-1", "share_of_atoms": 0.5, "formation_energy_eV_per_atom": -1.605, "structure_is_by_analogy": true}, {"formula": "K2Zr2S5", "space_group": "P2_1/m", "share_of_atoms": 0.5, "formation_energy_eV_per_atom": -1.769, "structure_is_from": "our own calculations"}], "energy_above_that_mixture_meV_per_atom": -29}, "notes_on_the_results": {"notes": ["Through its 5 S, Zr shares edges with 2 Zr. That count leaves out K.", "The crystal lies 24 meV per atom above another structure of this formula, one built by analogy with a form of Na₂ZrS₃, in space group C2/m. That structure has a formation energy of −1.740 eV per atom and 25.0 Å³ per atom, and is listed with 12 atoms in its primitive cell. On its own mesh of k-points, that structure's gap is 2.5 eV in r²SCAN+rVV10.", "No moments survive from a start with parallel spins.", "The band gap is direct, at the zone-boundary point k = (1, 0, 0). Here k is in the reciprocal axes of the conventional cell."], "on_the_method": {"known_error": "On compounds with a large volume per atom in our tests, it missed measured formation enthalpies by 0.06 eV per atom and volumes by 1.7% on average. Its competing phases and elements may have used any of our builds. Put on one zero, their energies agreed within 0.13 meV per atom in nine of ten, but about one magnetic run in fifty ended in another state."}}, "run_times": {"relaxation_and_ground_state": ["The learned potential PET-MAD, first guess at the structure, which DFT may not use (12 atoms): 9 s on 4 vCPUs (AMD EPYC).", "r²SCAN+rVV10 single point, 2 runs (12 atoms): 11 s (128 k-points) and 13 s (36 k-points, spin-polarised) on 4 vCPUs (AMD EPYC).", "r²SCAN+rVV10 relaxation (12 atoms, 36 k-points, 6 steps): 10 s on 16 vCPUs (Intel Xeon).", "r²SCAN+rVV10 single point with band energies (12 atoms, 36 k-points, bands at 58 k-points): 11 s on 16 vCPUs (Intel Xeon).", "r²SCAN+rVV10 single point with band energies (12 atoms, 36 k-points, bands at 20 k-points): 10 s on 4 vCPUs (AMD EPYC).", "Together these used 8.5 vCPU-minutes."]}}